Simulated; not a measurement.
{"formula": "C8H8K2O8Zn", "space_group": "C2/c", "property": "relaxed structure and formation energy", "method": {"name": "r²SCAN+rVV10", "program": "dft", "known_error": "On molecular and organic crystals with hydrogen in our tests, none with a Hubbard U, it put 14 formation energies 0.1 eV per atom below their measured enthalpies, and made volumes 5% too small, on average. Its competing phases and elements may have used one too. Put on one zero, their energies agreed within 0.13 meV per atom in nine of ten, but about one magnetic run in fifty ended in another state."}, "notes": ["The hull is built from a list of measured and predicted phases of these elements, in the same method. Most of those were relaxed by a learned potential and then loosely by DFT, which in a few left the potential's cell as it was.", "The formation energy leaves out zero-point energy, which matters with so much hydrogen.", "An organic compound can lie far above the hull and still keep, since its bonds change only over high barriers.", "The groups are judged by their atoms' distances, and leave out bonds to metals.", "A label such as K1 counts that element's sites, in the structure's order.", "Our list of phases has no other structure of this formula, so none was compared.", "The gap in r²SCAN+rVV10 is typically 20 to 30% too narrow, by our tests."], "values": {"formation_energy_eV_per_atom": -0.951, "energy_above_hull_meV_per_atom": 89, "cohesive_energy_eV_per_atom": 4.9, "band_gap_eV": 5.22, "gap_is_direct": false, "least_direct_gap_eV": 5.26, "density_g_per_cm3": 2.11, "volume_Å3_per_atom": 10.97, "magnetic_order": "none", "covalent_groups_of_non_metals_per_formula_unit": {"C4H4O4": 2}, "dimensions_of_bonding": 3, "is_polar": false, "nearest_neighbours_Å": {"H–C": 1.09, "C–O": 1.24, "Zn–O": 1.96, "K–O": 2.65}, "neighbours": {"K1": "8 O at 2.71 to 3.11 Å", "K2": "6 O (2 at 2.65, 2 at 2.66 and 2 at 2.70 Å)", "Zn": "4 O at 1.96 Å [ZnO₄ tetrahedron, angles 97 to 125°]", "H1, H2, H3 and H4": "1 C at 1.09 to 1.10 Å", "C1 and C4": "2 H at 1.09 to 1.10 Å (105 to 106° apart) and 2 C at 1.51 to 1.52 Å (C–C–C 113 to 114°)", "C2 and C3": "2 O at 1.24 to 1.29 Å (121 to 124° apart) and 1 C at 1.51 to 1.52 Å", "O1": "1 C at 1.28 Å and 1 Zn at 1.96 Å (C–O–Zn 112°)", "O2": "1 C at 1.24 Å and 3 K (1 at 2.66, 1 at 2.70 and 1 at 3.11 Å)", "O3": "1 C at 1.29 Å, 1 Zn at 1.96 Å (C–O–Zn 127°) and 2 K at 2.80 and 3.05 Å", "O4": "1 C at 1.25 Å and 2 K at 2.65 and 2.71 Å"}, "shortest_distances_of_other_pairs_Å": {"K–C": 3.29, "K–Zn": 3.62, "K–K": 3.96}, "lowest_mixture_of_other_formulas": [{"formula": "K4(CO3)2·3H2O", "space_group": "C2/c", "share_of_atoms": 0.389, "formation_energy_eV_per_atom": -1.595, "structure_is_from": "the Materials Project"}, {"formula": "H2O", "space_group": "R-3", "share_of_atoms": 0.278, "formation_energy_eV_per_atom": -1.067, "structure_is_from": "the Materials Project"}, {"formula": "C", "share_of_atoms": 0.259}, {"formula": "ZnO", "space_group": "P6_3mc", "share_of_atoms": 0.074, "formation_energy_eV_per_atom": -1.665, "structure_is_from": "the Materials Project"}], "energy_above_that_mixture_meV_per_atom": 89}, "structure": {"cell": {"a": 9.197, "b": 21.076, "c": 7.4, "beta": 124.32}, "sites": [["K", "4e", 0, 0.0338, 0.25], ["K", "4e", 0, 0.4511, 0.25], ["Zn", "4e", 0, 0.8621, 0.25], ["H", "8f", 0.1108, 0.3574, 1.0013], ["H", "8f", 0.121, 0.3018, 0.4721], ["H", "8f", 0.1588, 0.3119, 0.8434], ["H", "8f", 0.1659, 0.2075, 0.2969], ["C", "8f", 0.0963, 0.356, 0.8443], ["C", "8f", 0.1773, 0.1728, 0.5729], ["C", "8f", 0.199, 0.4116, 0.8396], ["C", "8f", 0.2482, 0.2151, 0.4745], ["O", "8f", 0.09, 0.1997, 0.6379], ["O", "8f", 0.1344, 0.446, 0.6754], ["O", "8f", 0.1451, 0.0783, 0.9888], ["O", "8f", 0.2048, 0.1145, 0.5849]], "relaxed_in": "r²SCAN+rVV10", "before_relaxation": {"source": "a measured one from the Crystallography Open Database", "space_group": "C2/c", "cell": {"a": 9.262, "b": 21.346, "c": 7.402, "beta": 123.84}, "sites": [["K", "4e", 0, 0.0343, 0.25], ["K", "4e", 0, 0.4495, 0.25], ["Zn", "4e", 0, 0.8617, 0.25], ["H", "8f", 0.109, 0.3588, 0.994], ["H", "8f", 0.129, 0.301, 0.454], ["H", "8f", 0.154, 0.326, 0.864], ["H", "8f", 0.18, 0.207, 0.321], ["C", "8f", 0.0935, 0.3602, 0.8438], ["C", "8f", 0.1803, 0.1735, 0.5733], ["C", "8f", 0.1996, 0.413, 0.8422], ["C", "8f", 0.2495, 0.2155, 0.478], ["O", "8f", 0.0932, 0.1982, 0.6395], ["O", "8f", 0.1403, 0.448, 0.684], ["O", "8f", 0.1464, 0.0787, 0.9863], ["O", "8f", 0.2076, 0.1161, 0.5817]]}}, "measured": ["Measured at an unlisted temperature: a = 9.262 Å, b = 21.346 Å, c = 7.402 Å and β = 123.84° (Bowden et al., Dalton Transactions, 2003; COD 7012470). The relaxed volume is 2.5% smaller. In the measured cell, the relaxed fractional coordinates put every atom but H within 0.10 Å of its measured place, and every H within 0.36 Å. A measured place of H is often rough, above all where it was found with X-rays, which hardly see H and put it too near the atom that it is bonded to."], "notes_on_the_results": {"notes": ["DFT reaches this structure both by itself and after a learned potential has taken the relaxation's first steps. No distortion of lower symmetry was looked for, except any that an order of spins or orbitals brings, so the crystal may be unstable against one.", "The formation energy is relative to bcc K, hcp Zn, H₂ molecules, graphite and O₂ molecules.", "No moments survive from a start with parallel spins.", "The band gap is indirect, from the zone-boundary point k = (0.5, 0.5, −0.5) to a point near k = (0.06, 1, 0.42). The least direct gap lies at a point near k = (0.86, 0, −0.42). Here k is in the reciprocal axes of the conventional cell."]}, "run_times": {"relaxation_and_ground_state": ["The learned potential PET-MAD, first guess at the structure, which DFT may not use (54 atoms): 29 s on 4 vCPUs (AMD EPYC).", "r²SCAN+rVV10 single point, 3 runs (54 atoms): from 14 s (20 k-points, spin-polarised) to 20 s (72 k-points) on 16 vCPUs (AMD EPYC), summing to 50 s.", "r²SCAN+rVV10 relaxation, 2 runs (54 atoms): 16 s (12 k-points, 8 steps) and 22 s (20 k-points, 9 steps) on 16 vCPUs (AMD EPYC).", "r²SCAN+rVV10 single point with band energies, 3 runs (54 atoms, 20 k-points): from 15 s (bands at 30 k-points) to 39 s (bands at 55 k-points) on 16 vCPUs (AMD EPYC), summing to 77 s.", "Together these used 46 vCPU-minutes."]}}